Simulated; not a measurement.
{"series": "Core levels of the products of the adsorption of the hydrogen halides on AlN(0001), with NH₂ on three in four of the top Al atoms and NH₃ on the rest", "what_changes": "the halogen", "about": "These values are gathered from the members' own records, and the series may have further members that aren't given here. A pair of members is compared in the methods that have both. The methods disagree on it if two put it in opposite orders, each by more than any stated margin, and it's otherwise too close to tell if one is within that margin. Signs are counted likewise. A percentage is null where the mean size is within the margin. Agreement between methods doesn't show that they're right.", "quantities": [{"quantity": "shift of the named atom's line from the free molecule's, in eV", "methods_and_checks": ["Plane-wave PAW DFT in VASP 6.6.1, as the difference of total energies with and without a core hole, corrected on a surface for the hole's periodic images. Each functional takes the same structure, which r²SCAN+rVV10 in our DFT code relaxed, mostly from a learned potential's proposal. Each element's binding energies are tied to one measured line, so the functionals' agreement on their size shows little, and it's their changes between members that test them. The runs have a frozen core, and on our test molecules r²SCAN's 2p shifts of Al, Si, P and S were on average 6 to 7% larger than all-electron PySCF's, by up to 0.6 eV, and some metals' were off by as large a share or more. A small shift whose initial- and final-state parts nearly cancel can be off by a larger one. A member with unlike atoms of an element gives the sort that its note names. Unless the quantity names an element, that atom can be of another element from one member to the next, as the one that binds comes first. Outside metals each face has its own zero, its vacuum level, so a change of binding energy between faces includes that of their potentials, and spectra wouldn't show it as it stands. Members can differ in their site and coverage, and their own records have the known errors."], "members": [{"member": "HF", "note": "1s of F, bonded to Al of the surface; counted from free HF's F bonded to H; its own record has a doubt; its sort is unchecked against measurements", "r²SCAN": -5.37, "HSE06": -5.51, "PBEsol": -5.4}, {"member": "HCl", "note": "2p3/2 of Cl (which has no bond to the surface); counted from free HCl's Cl bonded to H; its own record has a doubt; its sort is unchecked against measurements", "r²SCAN": -6.62, "HSE06": -6.68, "PBEsol": -6.47}, {"member": "HBr", "note": "3d5/2 of Br (which has no bond to the surface); counted from free HBr's Br bonded to H; its own record has a doubt; its sort is unchecked against measurements", "r²SCAN": -6.2, "HSE06": -6.25, "PBEsol": -6.04}], "agreement": {"margin": 0.1, "all methods": {"on_each_member's_sign": {"agree": 3, "disagree": 0}, "on_each_pair's_order": {"agree": 3, "disagree": 0}}, "HSE06 against r²SCAN": {"on_each_member's_sign": {"agree": 3, "disagree": 0}, "on_each_pair's_order": {"agree": 3, "disagree": 0}, "mean_difference": -0.0833, "mean_absolute_difference_as_percent_of_the_mean_size": 1.4, "mean_absolute_difference_in_changes_between_members_as_percent_of_their_mean_size": 7.2}, "PBEsol against r²SCAN": {"on_each_member's_sign": {"agree": 3, "disagree": 0}, "on_each_pair's_order": {"agree": 3, "disagree": 0}, "mean_difference": 0.0933, "mean_absolute_difference_as_percent_of_the_mean_size": 1.9, "mean_absolute_difference_in_changes_between_members_as_percent_of_their_mean_size": 15.2}}}, {"quantity": "shift from the substrate's own line, of a surface atom that the species has changed, in eV", "methods_and_checks": ["Plane-wave PAW DFT in VASP 6.6.1, as the difference of total energies with and without a core hole, corrected on a surface for the hole's periodic images. Each functional takes the same structure, which r²SCAN+rVV10 in our DFT code relaxed, mostly from a learned potential's proposal. Each element's binding energies are tied to one measured line, so the functionals' agreement on their size shows little, and it's their changes between members that test them. The runs have a frozen core, and on our test molecules r²SCAN's 2p shifts of Al, Si, P and S were on average 6 to 7% larger than all-electron PySCF's, by up to 0.6 eV, and some metals' were off by as large a share or more. A small shift whose initial- and final-state parts nearly cancel can be off by a larger one. A member with unlike atoms of an element gives the sort that its note names. Unless the quantity names an element, that atom can be of another element from one member to the next, as the one that binds comes first. Outside metals each face has its own zero, its vacuum level, so a change of binding energy between faces includes that of their potentials, and spectra wouldn't show it as it stands. Members can differ in their site and coverage, and their own records have the known errors."], "members": [{"member": "HF", "note": "2p3/2 of surface Al bonded to 3 N, and to F of the species; its own record has a doubt; its sort is unchecked against measurements. Its polar slab has a field that, by a PBEsol test of one ending, lowers the top's lines against the substrate's own by roughly 0.55 eV, which can be most of a shift.", "r²SCAN": 0.03, "HSE06": 0.04, "PBEsol": 0.02}, {"member": "HCl", "note": "1s of surface N bonded to 3 H and Al; its own record has a doubt; its sort is unchecked against measurements. Its polar slab has a field that, by a PBEsol test of one ending, lowers the top's lines against the substrate's own by roughly 0.55 eV, which can be most of a shift.", "r²SCAN": 2.26, "HSE06": 2.23, "PBEsol": 2.04}, {"member": "HBr", "note": "1s of surface N bonded to 3 H and Al; its own record has a doubt; its sort is unchecked against measurements. Its polar slab has a field that, by a PBEsol test of one ending, lowers the top's lines against the substrate's own by roughly 0.55 eV, which can be most of a shift.", "r²SCAN": 2.28, "HSE06": 2.26, "PBEsol": 2.05}], "agreement": {"margin": 0.1, "all methods": {"on_each_member's_sign": {"agree": 2, "disagree": 0, "too_close_to_tell": 1}, "on_each_pair's_order": {"agree": 2, "disagree": 0, "too_close_to_tell": 1}}, "HSE06 against r²SCAN": {"on_each_member's_sign": {"agree": 2, "disagree": 0, "too_close_to_tell": 1}, "on_each_pair's_order": {"agree": 2, "disagree": 0, "too_close_to_tell": 1}, "mean_difference": -0.0133, "mean_absolute_difference_as_percent_of_the_mean_size": 1.3, "mean_absolute_difference_in_changes_between_members_as_percent_of_their_mean_size": 1.8}, "PBEsol against r²SCAN": {"on_each_member's_sign": {"agree": 2, "disagree": 0, "too_close_to_tell": 1}, "on_each_pair's_order": {"agree": 2, "disagree": 0, "too_close_to_tell": 1}, "mean_difference": -0.153, "mean_absolute_difference_as_percent_of_the_mean_size": 10.1, "mean_absolute_difference_in_changes_between_members_as_percent_of_their_mean_size": 9.8}}}]}